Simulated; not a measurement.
{"formula": "Ca3Cu2Zn2P4", "space_group": "P-3m1", "property": "electronic permittivity and Born charges", "method": {"name": "HSE06 perturbation theory, with the ions held, on the structure from r²SCAN", "program": "dft", "known_error": "In our tests of HSE06 on 19 crystals without moments, the electronic permittivity was typically 2% from the measured one, and at worst 35% too low."}, "notes": ["The indices and the reflectance, at normal incidence, hold well below the gap and above the vibrations, and the polarisability is by Clausius and Mossotti's relation. A single permittivity is a mean over directions, and the single index and the reflectance follow from the mean electronic permittivity. The principal indices are listed lowest first, and the birefringence is their spread.", "Tensors have x along a and y in the plane of a and b, and a Born tensor is that of the atom at its site's listed position, with a row for each direction of the field. An element's sites are numbered in the structure's order.", "The structure's stability wasn't tested in HSE06."], "caution": "Some of these results are doubtful; see the notes after them.", "values": {"electronic_permittivity": 9.48, "refractive_index": 3.08, "principal_refractive_indices": [2.956, 3.138, 3.138], "birefringence": 0.182, "reflectance_below_the_gap": 0.26, "electronic_polarisability_Å3_per_formula_unit": 36.1, "electronic_permittivity_tensor": [[9.85, 0, 0], [0, 9.85, 0], [0, 0, 8.74]], "born_charges_e": [{"site": "Ca1", "mean": 2.55, "tensor": [[2.28, 0, 0], [0, 2.28, 0], [0, 0, 3.08]]}, {"site": "Ca2", "mean": 2.5, "tensor": [[2.24, 0, 0], [0, 2.24, 0], [0, 0, 3.02]]}, {"site": "Cu", "mean": 0.22, "tensor": [[0.35, 0, 0], [0, 0.35, 0], [0, 0, -0.04]]}, {"site": "Zn", "mean": 1.78, "tensor": [[1.93, 0, 0], [0, 1.93, 0], [0, 0, 1.48]]}, {"site": "P1", "mean": -3.01, "tensor": [[-2.97, 0, 0], [0, -2.97, 0], [0, 0, -3.09]]}, {"site": "P2", "mean": -2.76, "tensor": [[-2.69, 0, 0], [0, -2.69, 0], [0, 0, -2.9]]}]}, "structure": {"cell": {"a": 4.014, "c": 14.676}, "sites": [["Ca", "1a", 0, 0, 0], ["Ca", "2c", 0, 0, 0.268], ["Cu", "2d", "1/3", "2/3", 0.1352], ["Zn", "2d", "1/3", "2/3", 0.5621], ["P", "2d", "1/3", "2/3", 0.3904], ["P", "2d", "1/3", "2/3", 0.8658]], "relaxed_in": "r²SCAN", "starting_structure": "a measured one from the Crystallography Open Database"}, "ground_state": {"method": "r²SCAN", "program": "dft", "energy_above_hull_meV_per_atom": 0, "magnetic_order": "none"}, "notes_on_the_results": {"notes": ["Where the gap without exact exchange is narrow or closed, as it is here, HSE06's electronic permittivity can be far off.", "The remaining notes are on the crystal's structure and ground state.", "In r²SCAN, a gap as narrow as this crystal's is often half the real one, or less."]}, "run_times": {"this_property": ["HSE06 single point (11 atoms, 72 k-points): 31 s on 16 vCPUs (AMD EPYC).", "HSE06 DFPT permittivity and Born charges with their ground state (11 atoms, 72 k-points, 576-point k-mesh for the field's response in a reduced basis, 9-point k-mesh for the exact exchange in that response): 9.1 min on 32 vCPUs (AMD EPYC).", "Together these used 5.0 vCPU-hours."]}}